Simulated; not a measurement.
{"series": "Selective deposition: HfCl₄ [hafnium tetrachloride], after each inhibitor, on two surfaces. The first is bare Cu(111), and the second is amorphous Al₂O₃ with 7.2 OH per nm²", "what_changes": "the inhibitor", "about": "These values are gathered from the members' own records, and the series may have further members that aren't given here. A pair of members is compared in the methods that have both. The methods disagree on it if two put it in opposite orders, each by more than any stated margin, and it's otherwise too close to tell if one is within that margin. Signs are counted likewise. A percentage is null where the mean size is within the margin. Agreement between methods doesn't show that they're right.", "quantities": [{"quantity": "the inhibitor's binding energy on the first clean surface less that on the second, in eV, which is negative where the first binds it more strongly", "methods_and_checks": ["Plane-wave PAW DFT, on periodic slabs. Learned potentials quenched any glass and proposed the poses and paths, and r²SCAN+rVV10 refined the lowest, so it gives the structures, bond lengths and charges. The other functionals' energies are single points on those structures, with hybrids only where the slab has a gap. A lower pose or path may exist, and only a few sorts of first reaction were searched. This method's transition states missed our check against measurements: r²SCAN+rVV10 put 18 of 19, mostly of small molecules on silicon and metals, lower against the gas than experiments do, and was off by 0.38 eV on average (76% of their mean size, or 3.7 decades in a rate at 250 °C), and rev-vdW-DF2 by 0.30 eV (59%). A second check judged r²SCAN+rVV10's mean errors by pass marks that we fixed beforehand. Its measurements are mostly of small molecules, and its desorptions mostly of weakly bound ones, near 200 K. The 55 free-energy barriers to desorption from metals were 22% off, mostly too high, which passes, but is no better than guessing one value for all (rev-vdW-DF2 was 30% off, mostly too low, and misses). Without Au and Ag r²SCAN+rVV10's error is 32%, which would miss. The 31 on bare oxides and graphite were 18% off, which passes (rev-vdW-DF2 was 29% off, and misses). The 20 prefactors of desorption were 1.5 decades off, mostly too high, which only just passes, but is no better than guessing one value for all. The 16 free-energy barriers to a first reaction on metals were 26% off, mostly too low, which misses (rev-vdW-DF2 was 26% off, mostly too low, and misses). The 14 free-energy barriers to a layer's decomposition on metals were 51% off, mostly too high, which misses, and is no better than guessing one value for all (rev-vdW-DF2 was 50% off, and misses). The worst was four times too high, in a perfect layer that left its fragments no free site, and 3 more layers gave no value. The 10 chances that a precursor reacts at a collision were 4.2 decades off, too high in 8, which misses, and is no better than guessing one value for all (rev-vdW-DF2 was 4.0 decades off, too high in 8, and misses). About half of those references are our estimates from the dose that saturates a face, whereas the calculation is for its best site. The 12 chances that H₂ or CH₄ reacts at a collision with a metal were 1.6 decades off, too high in 12, which passes (rev-vdW-DF2 was 1.0 decades off, too high in 10, and passes). The 43 full layers' densities were 27% off, which misses. On metals the outcome was right for 42 of 43 molecules that react on heating, and 18 of 27 that leave whole, which misses. Another 5 of its slowest cases hadn't ended. No rate was checked for a precursor of Mo, Ru or Hf, on a native oxide, or for any precursor on a layer. These are calculated steps on ideal slabs, and no forecast of whether or where a film grows, even where the methods agree. A rule that we built on such steps called 22 of 50 published cases of selective deposition rightly (44%), where always saying “no selectivity” gets 25."], "members": [{"member": "AcOH [acetic acid]", "note": "Its binding on Al₂O₃ has these doubts. One of the face's protons moved to, or well towards, another atom under the bound molecule. The binding includes that, and no barrier to it was searched for.", "r²SCAN+rVV10": 0.82, "rev-vdW-DF2": 0.85, "optB88-vdW": 0.89}, {"member": "BuPO₃H₂ [butylphosphonic acid]", "r²SCAN+rVV10": 1.26, "rev-vdW-DF2": 1.36, "optB88-vdW": 1.43}, {"member": "EtOH [ethanol]", "r²SCAN+rVV10": 0.53, "rev-vdW-DF2": 0.57, "optB88-vdW": 0.64}, {"member": "Hacac [acetylacetone (enol)]", "r²SCAN+rVV10": 0.63, "rev-vdW-DF2": 0.74, "optB88-vdW": 0.83}, {"member": "SiMe₂(NMe₂)₂ [bis(dimethylamino)dimethylsilane]", "r²SCAN+rVV10": 0.25, "rev-vdW-DF2": 0.49, "optB88-vdW": 0.63}, {"member": "SiMe₃(NMe₂) [(dimethylamino)trimethylsilane]", "r²SCAN+rVV10": 0.25, "rev-vdW-DF2": 0.38, "optB88-vdW": 0.46}, {"member": "aniline", "r²SCAN+rVV10": 0.26, "rev-vdW-DF2": 0.46, "optB88-vdW": 0.56}, {"member": "hexyne [3-hexyne]", "note": "Its binding on Al₂O₃ has these doubts. One of the face's protons moved to, or well towards, another atom under the bound molecule. The binding includes that, and no barrier to it was searched for.", "r²SCAN+rVV10": -1.06, "rev-vdW-DF2": -0.71, "optB88-vdW": -0.45}, {"member": "pyridine", "note": "Its binding on Al₂O₃ has these doubts. One of the face's protons moved to, or well towards, another atom under the bound molecule. The binding includes that, and no barrier to it was searched for.", "r²SCAN+rVV10": 0.49, "rev-vdW-DF2": 0.56, "optB88-vdW": 0.64}], "agreement": {"margin": 0.05, "all methods": {"on_each_member's_sign": {"agree": 9, "disagree": 0}, "on_each_pair's_order": {"agree": 30, "disagree": 0, "too_close_to_tell": 6}}, "rev-vdW-DF2 against r²SCAN+rVV10": {"on_each_member's_sign": {"agree": 9, "disagree": 0}, "on_each_pair's_order": {"agree": 32, "disagree": 0, "too_close_to_tell": 4}, "mean_difference": 0.141, "mean_absolute_difference_as_percent_of_the_mean_size": 22.9, "mean_absolute_difference_in_changes_between_members_as_percent_of_their_mean_size": 18.1}, "optB88-vdW against r²SCAN+rVV10": {"on_each_member's_sign": {"agree": 9, "disagree": 0}, "on_each_pair's_order": {"agree": 30, "disagree": 0, "too_close_to_tell": 6}, "mean_difference": 0.244, "mean_absolute_difference_as_percent_of_the_mean_size": 39.6, "mean_absolute_difference_in_changes_between_members_as_percent_of_their_mean_size": 27.5}}}]}